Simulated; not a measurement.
{"material": "amorphous SiO₂/largely crystalline HfO₂ with an oxide layer of 75% Te and 25% Ga", "family": "dipole layers between amorphous silica and largely crystalline hafnia", "design": {"dopant": "Ga", "codopant": "Te", "share": 75}, "added_cations_1e14_per_cm2": {"Ga": 1.81, "Te": 5.44}, "method": "Learned potentials made this structure. NEP89 quenched the two films, and PET-MAD relaxed them, and then, with every mass set to 25 u, melted the middle of the stack at 5000 K, held it at 3200 K for 4.5 ps, cooled it to 1400 K in 9 ps and then to 100 K, and relaxed it. r²SCAN at 500 eV (PAW, Γ point, dipole correction) then relaxed it for up to 12 steps, towards 0.12 eV/Å. Atoms tagged 0 stayed where the potentials put them, and those tagged 2 moved as one body. The undoped stacks' and crystalline oxides' values were calculated beforehand in the DFT code, with the same PAW files. A threshold shift is the vacuum step of a blank, which is the same stack with a layer of HfO₂, less this stack's.", "check_against_measurements": "This method missed its check: for six elements, differences between mean shifts were 0.32 V off, where 0.25 was allowed and predicting no change gives 0.44. That supports a large change's direction, and not its size. The other quantities are unchecked. No measured shift was compared for Ga. No measured shift was compared for Te.", "limits": "There is no silicon channel, gate metal or fixed charge, and the layer was put at the interface by hand. The potentials have no explicit long-range electrostatics. PET-MAD's energies favour large dipoles more than r²SCAN's do, so it probably exaggerates differences between layers. The slab's free faces can set its gap. The melt's height is fixed by an assumed volume for each oxide, which the added thickness mostly repeats.", "note": "This is one small glass. Its step scatters from glass to glass by 0.6 to 1.2 V, depending on the layer, so only the mean of many is a prediction. A state's shares are as the DFT code divides it among the atoms, and another division would give other shares.", "zero_of_the_shifts": "The blank only adds HfO₂ to HfO₂, which should shift nothing, yet its vacuum step lies 0.26 ± 0.05 V from that of the stack with no layer, for an unknown cause. So the zero of these shifts is unsure by about that much, and those from the blank were mostly more negative than the measured ones.", "threshold_shift_of_all_cells_V": {"mean": -0.64, "standard_error": 0.068, "cells": 127, "mean_from_the_stack_with_no_layer": -0.374}, "r2SCAN": {"vacuum_step_hafnia_less_silica_eV": -1.432, "slab_gap_eV": 3.242, "highest_filled_state_shares": {"O": 0.91, "Si": 0.04, "Hf": 0.0, "Te": 0.04, "Ga": 0.0}, "lowest_empty_state_shares": {"O": 0.44, "Si": 0.01, "Hf": 0.06, "Te": 0.48, "Ga": 0.01}, "threshold_shift_V": 0.434, "largest_force_left_eV_per_angstrom": 0.091, "dopants": {"Ga": {"effective_coordination_number": 3.95, "oxygen_bond_angstrom": 1.84, "share_of_its_oxygens_on_Si": 0.38, "share_of_its_oxygens_on_Hf": 0.38}, "Te": {"effective_coordination_number": 3.06, "oxygen_bond_angstrom": 1.898, "share_of_its_oxygens_on_Si": 0.33, "share_of_its_oxygens_on_Hf": 0.5}}, "Si_O_Si_bridges": 43, "oxygens_on_one_Si": 10, "O_O_bonds": 0}, "structure_from_the_learned_potentials": {"cell_angstrom": [10.5, 10.5, 30.0], "elements": "O O Si Si Si Si O Si O O O Si O O O O O O O O Si Si Si Si O O O O O O O Si O O O O O O Si O Si O O O Si Si Si Si O O Si Si Si O O O Si O O O O O O Si Si Si O O O O O O Hf O O O Hf O Hf O O Hf Hf O Hf O O O O Hf O Hf Hf O O O O O O O O O O O O O O O O Hf O O Hf Hf O Hf O O O O Hf Hf Hf O Hf Hf Hf Hf O O O O O O Hf O O O O Hf Hf O O Hf O O O Te O Te O O O O Te O Ga Te O O O Te O O Ga Te O", "tags": "01000011111001110101001001000010001001101101101111101111101100010011000011211122222122212221112211222121211111121222211212121221121122211211212111111111111111111111111", "positions_angstrom": [[1.488, 1.186, 7.089], [3.387, 1.407, 9.917], [5.208, 3.607, 6.433], [2.001, 6.512, 8.654], [0.108, 1.765, 7.783], [2.524, 10.424, 6.863], [2.229, 3.286, 11.318], [7.14, 9.848, 12.224], [1.392, 0.903, 11.57], [5.667, 9.424, 12.768], [7.063, 0.882, 11.724], [10.142, 4.735, 8.083], [2.964, 9.984, 8.382], [9.87, 10.066, 10.343], [4.76, 9.62, 10.329], [8.171, 9.797, 13.489], [0.076, 7.246, 5.289], [9.307, 7.38, 12.909], [6.92, 10.474, 6.301], [1.999, 7.902, 17.887], [5.449, 0.636, 6.635], [6.545, 5.991, 6.574], [3.657, 6.223, 11.034], [3.738, 6.014, 6.298], [5.057, 3.62, 8.049], [7.218, 0.06, 15.71], [7.717, 6.801, 5.818], [5.443, 2.107, 5.956], [2.614, 6.814, 5.465], [1.752, 9.341, 5.931], [2.496, 6.972, 10.113], [5.653, 4.68, 9.112], [9.348, 0.839, 7.274], [1.266, 7.563, 7.658], [9.481, 7.53, 10.146], [9.539, 5.99, 7.262], [3.376, 6.123, 7.883], [3.014, 9.4, 12.314], [8.153, 4.243, 10.564], [9.103, 8.836, 6.404], [4.441, 8.946, 11.775], [0.678, 1.929, 9.322], [10.342, 3.314, 7.303], [8.42, 3.132, 11.72], [7.382, 2.23, 12.551], [9.23, 7.217, 6.218], [8.451, 0.415, 14.64], [9.415, 6.578, 11.498], [4.552, 5.227, 10.15], [9.185, 4.348, 9.343], [1.915, 2.026, 10.448], [4.172, 0.146, 9.26], [1.385, 5.541, 12.836], [6.705, 3.854, 10.0], [8.102, 5.662, 11.338], [0.408, 9.427, 12.977], [0.058, 8.019, 13.756], [7.96, 9.428, 8.498], [0.241, 5.635, 11.658], [7.539, 8.902, 11.012], [6.523, 4.466, 6.007], [3.907, 4.44, 5.87], [3.986, 0.092, 6.115], [8.735, 9.012, 9.91], [1.427, 7.761, 6.041], [8.323, 10.082, 7.072], [5.952, 2.913, 12.946], [2.898, 5.56, 12.272], [5.176, 6.732, 6.108], [1.083, 5.178, 8.694], [6.45, 5.825, 8.225], [5.37, 0.556, 8.255], [5.719, 9.637, 19.41], [10.208, 6.254, 18.706], [7.452, 4.272, 22.888], [7.367, 3.869, 16.076], [9.258, 9.694, 19.59], [9.331, 2.946, 20.406], [7.452, 8.053, 24.267], [0.457, 6.807, 22.686], [3.952, 4.278, 22.898], [5.702, 5.389, 23.172], [3.95, 8.056, 24.273], [9.797, 3.672, 17.388], [5.702, 0.145, 23.18], [0.452, 4.277, 22.898], [9.202, 1.508, 24.66], [9.185, 5.555, 21.003], [2.201, 1.512, 24.668], [3.952, 2.808, 24.291], [5.702, 1.51, 24.658], [3.547, 1.244, 16.722], [7.394, 6.949, 20.548], [5.558, 2.844, 20.654], [2.202, 9.205, 24.704], [2.202, 3.957, 24.711], [1.113, 4.444, 14.002], [2.225, 0.375, 21.021], [9.198, 3.953, 24.709], [0.455, 9.531, 22.888], [3.944, 1.559, 22.705], [5.82, 8.168, 20.778], [2.2, 6.762, 24.651], [5.65, 0.363, 21.008], [7.45, 1.555, 22.702], [7.492, 8.501, 18.934], [3.79, 8.766, 19.657], [5.164, 9.746, 17.263], [5.716, 5.695, 21.045], [9.089, 4.53, 19.142], [7.686, 5.957, 18.734], [3.94, 6.807, 22.687], [8.672, 7.306, 17.46], [0.454, 8.055, 24.272], [5.704, 9.2, 24.699], [2.202, 0.15, 23.185], [7.452, 9.527, 22.881], [2.211, 6.135, 20.922], [10.318, 8.379, 15.288], [3.95, 9.532, 22.888], [0.352, 6.912, 20.542], [0.452, 2.808, 24.292], [3.827, 1.886, 20.614], [9.203, 6.758, 24.64], [0.537, 1.792, 20.63], [9.202, 5.388, 23.172], [2.202, 5.395, 23.176], [4.122, 6.862, 20.542], [3.696, 0.828, 18.834], [5.705, 3.954, 24.71], [4.17, 6.188, 18.607], [7.397, 0.552, 19.117], [5.7, 6.76, 24.638], [0.454, 1.56, 22.705], [7.452, 2.806, 24.288], [2.149, 2.94, 20.43], [9.182, 0.489, 21.122], [9.201, 9.198, 24.698], [1.987, 10.335, 16.922], [7.311, 1.94, 20.598], [9.203, 0.144, 23.181], [2.323, 2.633, 16.356], [7.45, 6.801, 22.684], [2.142, 9.785, 19.019], [9.066, 8.108, 20.85], [5.258, 2.361, 17.206], [8.128, 1.858, 13.958], [7.102, 2.281, 17.239], [7.082, 7.804, 16.255], [9.25, 4.177, 15.651], [4.278, 1.099, 14.791], [1.297, 7.002, 13.596], [0.724, 8.771, 20.012], [4.638, 7.357, 11.624], [4.12, 2.299, 13.246], [7.385, 3.276, 18.836], [0.291, 9.819, 16.335], [1.196, 9.581, 11.26], [9.136, 5.993, 15.977], [3.887, 3.817, 14.286], [2.304, 5.483, 16.502], [3.344, 6.915, 17.079], [9.705, 9.056, 17.671], [0.365, 0.595, 19.056], [2.359, 4.097, 15.306], [5.932, 9.124, 15.645], [9.799, 0.6, 15.46]]}, "structure_after_r2SCAN": {"cell_angstrom": [10.5, 10.5, 30.0], "elements": "O O Si Si Si Si O Si O O O Si O O O O O O O O Si Si Si Si O O O O O O O Si O O O O O O Si O Si O O O Si Si Si Si O O Si Si Si O O O Si O O O O O O Si Si Si O O O O O O Hf O O O Hf O Hf O O Hf Hf O Hf O O O O Hf O Hf Hf O O O O O O O O O O O O O O O O Hf O O Hf Hf O Hf O O O O Hf Hf Hf O Hf Hf Hf Hf O O O O O O Hf O O O O Hf Hf O O Hf O O O Te O Te O O O O Te O Ga Te O O O Te O O Ga Te O", "tags": "01000011111001110101001001000010001001101101101111101111101100010011000011211122222122212221112211222121211111121222211212121221121122211211212111111111111111111111111", "positions_angstrom": [[1.488, 1.186, 7.089], [3.393, 1.416, 9.912], [5.208, 3.607, 6.433], [2.001, 6.512, 8.654], [0.108, 1.765, 7.783], [2.524, 10.424, 6.863], [2.236, 3.324, 11.266], [6.999, 9.996, 12.215], [1.401, 0.945, 11.554], [5.553, 9.48, 12.772], [6.826, 1.028, 11.726], [10.142, 4.735, 8.083], [2.964, 9.984, 8.382], [9.819, 10.181, 10.343], [4.732, 9.609, 10.326], [7.996, 9.984, 13.496], [0.076, 7.246, 5.289], [9.207, 7.474, 12.879], [6.92, 10.474, 6.301], [1.115, 8.146, 17.913], [5.449, 0.636, 6.635], [6.545, 5.991, 6.574], [3.637, 6.233, 11.028], [3.738, 6.014, 6.298], [5.057, 3.62, 8.049], [6.598, 0.227, 15.558], [7.717, 6.801, 5.818], [5.443, 2.107, 5.956], [2.614, 6.814, 5.465], [1.752, 9.341, 5.931], [2.505, 7.004, 10.094], [5.653, 4.68, 9.112], [9.348, 0.839, 7.274], [1.266, 7.563, 7.658], [9.402, 7.645, 10.134], [9.539, 5.99, 7.262], [3.376, 6.123, 7.883], [2.924, 9.381, 12.274], [8.129, 4.282, 10.571], [9.103, 8.836, 6.404], [4.365, 8.948, 11.762], [0.688, 1.945, 9.312], [10.342, 3.314, 7.303], [8.256, 3.24, 11.817], [7.074, 2.404, 12.546], [9.23, 7.217, 6.218], [7.974, 0.593, 14.678], [9.324, 6.684, 11.461], [4.556, 5.235, 10.164], [9.199, 4.347, 9.371], [1.926, 2.042, 10.416], [4.172, 0.146, 9.26], [1.272, 5.681, 12.77], [6.71, 3.843, 9.969], [8.037, 5.738, 11.276], [0.301, 9.546, 12.923], [-0.05, 8.15, 13.713], [7.96, 9.428, 8.498], [0.178, 5.787, 11.557], [7.478, 9.064, 11.025], [6.523, 4.466, 6.007], [3.907, 4.44, 5.87], [3.986, 0.092, 6.115], [8.682, 9.121, 9.935], [1.427, 7.761, 6.041], [8.323, 10.082, 7.072], [5.621, 3.096, 12.834], [2.803, 5.622, 12.249], [5.176, 6.732, 6.108], [1.083, 5.178, 8.694], [6.45, 5.825, 8.225], [5.37, 0.556, 8.255], [4.864, 10.025, 19.336], [9.334, 6.597, 18.673], [6.597, 4.675, 22.823], [6.79, 4.105, 15.998], [8.441, 10.045, 19.493], [8.516, 3.315, 20.403], [6.598, 8.456, 24.202], [-0.398, 7.209, 22.621], [3.097, 4.68, 22.833], [4.848, 5.791, 23.106], [3.095, 8.458, 24.208], [9.098, 4.055, 17.435], [4.848, 0.547, 23.115], [-0.403, 4.68, 22.832], [8.347, 1.91, 24.595], [8.334, 5.936, 20.962], [1.346, 1.914, 24.602], [3.097, 3.21, 24.226], [4.847, 1.912, 24.592], [2.984, 1.433, 16.687], [6.533, 7.342, 20.5], [4.754, 3.241, 20.571], [1.347, 9.607, 24.639], [1.347, 4.359, 24.645], [0.875, 4.567, 13.86], [1.397, 0.755, 20.944], [8.344, 4.355, 24.644], [-0.4, 9.934, 22.822], [3.09, 1.961, 22.639], [4.965, 8.563, 20.711], [1.346, 7.164, 24.586], [4.849, 0.754, 20.949], [6.596, 1.957, 22.637], [6.65, 8.864, 18.864], [2.957, 9.104, 19.587], [4.447, 10.098, 17.152], [4.865, 6.086, 20.99], [8.244, 4.889, 19.139], [6.807, 6.277, 18.721], [3.085, 7.21, 22.622], [7.777, 7.604, 17.452], [-0.401, 8.457, 24.207], [4.849, 9.603, 24.634], [1.347, 0.553, 23.12], [6.597, 9.93, 22.816], [1.359, 6.494, 20.879], [10.214, 8.489, 15.24], [3.096, 9.934, 22.822], [-0.491, 7.286, 20.476], [-0.403, 3.21, 24.227], [3.034, 2.279, 20.552], [8.348, 7.16, 24.574], [-0.287, 2.161, 20.553], [8.347, 5.79, 23.106], [1.347, 5.797, 23.111], [3.27, 7.226, 20.474], [3.054, 1.121, 18.828], [4.85, 4.356, 24.645], [3.343, 6.555, 18.55], [6.564, 0.923, 19.005], [4.845, 7.163, 24.573], [-0.401, 1.962, 22.64], [6.597, 3.208, 24.223], [1.33, 3.287, 20.324], [8.319, 0.84, 21.033], [8.346, 9.6, 24.632], [1.367, 10.586, 16.969], [6.486, 2.292, 20.534], [8.349, 0.547, 23.115], [1.8, 2.86, 16.326], [6.596, 7.203, 22.618], [1.34, 10.15, 19.025], [8.227, 8.484, 20.772], [4.672, 2.588, 17.12], [7.679, 2.049, 14.022], [6.498, 2.511, 17.172], [6.244, 8.087, 16.178], [8.638, 4.542, 15.688], [3.799, 1.213, 14.79], [1.203, 7.139, 13.539], [-0.108, 9.146, 19.973], [4.61, 7.363, 11.641], [3.784, 2.472, 13.221], [6.638, 3.569, 18.735], [-0.272, 9.905, 16.368], [1.12, 9.642, 11.232], [8.342, 6.339, 15.966], [3.565, 3.928, 14.335], [1.667, 5.709, 16.447], [2.494, 7.267, 17.035], [8.911, 9.281, 17.574], [-0.47, 0.948, 18.981], [1.978, 4.304, 15.284], [5.179, 9.448, 15.521], [9.252, 0.738, 15.59]]}, "run_times": ["melt and quench of 2 cells with the learned potential PET-MAD, 64 runs (167 atoms): 2,304 to 5,700 s each on 4 vCPUs (AMD EPYC, Intel Xeon).", "r²SCAN relaxation, 128 runs (167 atoms): 124 to 1,288 s each on 16 vCPUs (AMD EPYC, Intel Xeon).", "HSE06 single point, 3 runs (167 atoms): 437 to 602 s each on 16 vCPUs (AMD EPYC)."]}